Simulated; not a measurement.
{"series": "Selective deposition: PhCOOH [benzoic acid] on each surface", "what_changes": "the surface", "about": "These values are gathered from the members' own records, and the series may have further members that aren't given here. A pair of members is compared in the methods that have both. The methods disagree on it if two put it in opposite orders, each by more than any stated margin, and it's otherwise too close to tell if one is within that margin. Signs are counted likewise. A percentage is null where the mean size is within the margin. Agreement between methods doesn't show that they're right.", "quantities": [{"quantity": "the whole molecule's adsorption energy, in eV", "methods_and_checks": ["Plane-wave PAW DFT on slabs in the DFT code. Learned potentials proposed the structures, r²SCAN+rVV10 converged them, and any other method is a single point on those. Energies have no zero-point terms. The fastest of the searched reactions is taken for each member, by transition-state theory at 250 °C and 10 Pa, so its sort can change along the series. No rate can exceed the gas's collisions with a site. A star marks what is bound to the surface, and an amorphous face is one small patch, whose sites may not be typical. A product can fall back until its by-product leaves, or until a further step uses it up, which is assumed to take a second. An H atom that splits off an arriving molecule on a metal is assumed not to return. This method's transition states missed our check against measurements: r²SCAN+rVV10 put 18 of 19, mostly of small molecules on silicon and metals, lower against the gas than experiments do, and was off by 0.38 eV on average (76% of their mean size, or 3.7 decades in a rate at 250 °C), and rev-vdW-DF2 by 0.30 eV (59%). A second check judged r²SCAN+rVV10's mean errors by pass marks that we fixed beforehand. Its measurements are mostly of small molecules, and its desorptions mostly of weakly bound ones, near 200 K. The 55 free-energy barriers to desorption from metals were 22% off, mostly too high, which passes, but is no better than guessing one value for all (rev-vdW-DF2 was 30% off, mostly too low, and misses). Without Au and Ag r²SCAN+rVV10's error is 32%, which would miss. The 31 on bare oxides and graphite were 18% off, which passes (rev-vdW-DF2 was 29% off, and misses). The 20 prefactors of desorption were 1.5 decades off, mostly too high, which only just passes, but is no better than guessing one value for all. The 16 free-energy barriers to a first reaction on metals were 26% off, mostly too low, which misses (rev-vdW-DF2 was 26% off, mostly too low, and misses). The 14 free-energy barriers to a layer's decomposition on metals were 51% off, mostly too high, which misses, and is no better than guessing one value for all (rev-vdW-DF2 was 50% off, and misses). The worst was four times too high, in a perfect layer that left its fragments no free site, and 3 more layers gave no value. The 10 chances that a precursor reacts at a collision were 4.2 decades off, too high in 8, which misses, and is no better than guessing one value for all (rev-vdW-DF2 was 4.0 decades off, too high in 8, and misses). About half of those references are our estimates from the dose that saturates a face, whereas the calculation is for its best site. The 12 chances that H₂ or CH₄ reacts at a collision with a metal were 1.6 decades off, too high in 12, which passes (rev-vdW-DF2 was 1.0 decades off, too high in 10, and passes). The 43 full layers' densities were 27% off, which misses. On metals the outcome was right for 42 of 43 molecules that react on heating, and 18 of 27 that leave whole, which misses. Another 5 of its slowest cases hadn't ended. No rate was checked for a precursor of Mo, Ru or Hf, on a native oxide, or for any precursor on a layer. These are calculated steps on ideal slabs, and no forecast of whether or where a film grows, even where the methods agree. A rule that we built on such steps called 22 of 50 published cases of selective deposition rightly (44%), where always saying “no selectivity” gets 25."], "members": [{"member": "amorphous Al₂O₃ with 7.2 OH per nm²", "note": "One of the face's protons moved to, or well towards, another atom under the bound molecule. The binding includes that, and no barrier to it was searched for.", "r²SCAN+rVV10": -1.67, "rev-vdW-DF2": -1.47, "optB88-vdW": -1.62, "HSE06-D3(BJ)": -1.62, "ωB97M-V": -1.61}, {"member": "amorphous HfO₂ with 6.7 OH per nm²", "r²SCAN+rVV10": -1.76, "rev-vdW-DF2": -1.48, "optB88-vdW": -1.74, "HSE06-D3(BJ)": -1.84, "ωB97M-V": -1.8}, {"member": "amorphous SiO₂ with 4.1 OH per nm²", "r²SCAN+rVV10": -1.45, "rev-vdW-DF2": -1.35, "optB88-vdW": -1.63, "HSE06-D3(BJ)": -1.53, "ωB97M-V": -1.42}, {"member": "amorphous Si₃N₄ with 4.3 NH₂ and 4.3 NH per nm²", "r²SCAN+rVV10": -1.18, "rev-vdW-DF2": -1.09, "optB88-vdW": -1.27, "HSE06-D3(BJ)": -1.24, "ωB97M-V": -1.13}, {"member": "bare Cu(111)", "r²SCAN+rVV10": -1.0, "rev-vdW-DF2": -0.67, "optB88-vdW": -0.82}, {"member": "bare Ru(0001)", "r²SCAN+rVV10": -3.45, "rev-vdW-DF2": -2.87, "optB88-vdW": -2.57}, {"member": "bare TiN(100)", "r²SCAN+rVV10": -1.88, "rev-vdW-DF2": -1.44, "optB88-vdW": -1.65}, {"member": "bare W(110)", "r²SCAN+rVV10": -4.4, "rev-vdW-DF2": -3.76, "optB88-vdW": -3.42}, {"member": "methylated amorphous SiO₂ (a model of SiOCH), with 2.8 Si–CH₃ and 1.4 OH per nm²", "r²SCAN+rVV10": -0.9, "rev-vdW-DF2": -0.81, "optB88-vdW": -1.05, "HSE06-D3(BJ)": -0.93}]}, {"quantity": "the energy of the fastest reaction's top, from the reactants, in eV", "methods_and_checks": ["Plane-wave PAW DFT on slabs in the DFT code. Learned potentials proposed the structures, r²SCAN+rVV10 converged them, and any other method is a single point on those. Energies have no zero-point terms. The fastest of the searched reactions is taken for each member, by transition-state theory at 250 °C and 10 Pa, so its sort can change along the series. No rate can exceed the gas's collisions with a site. A star marks what is bound to the surface, and an amorphous face is one small patch, whose sites may not be typical. A product can fall back until its by-product leaves, or until a further step uses it up, which is assumed to take a second. An H atom that splits off an arriving molecule on a metal is assumed not to return. This method's transition states missed our check against measurements: r²SCAN+rVV10 put 18 of 19, mostly of small molecules on silicon and metals, lower against the gas than experiments do, and was off by 0.38 eV on average (76% of their mean size, or 3.7 decades in a rate at 250 °C), and rev-vdW-DF2 by 0.30 eV (59%). A second check judged r²SCAN+rVV10's mean errors by pass marks that we fixed beforehand. Its measurements are mostly of small molecules, and its desorptions mostly of weakly bound ones, near 200 K. The 55 free-energy barriers to desorption from metals were 22% off, mostly too high, which passes, but is no better than guessing one value for all (rev-vdW-DF2 was 30% off, mostly too low, and misses). Without Au and Ag r²SCAN+rVV10's error is 32%, which would miss. The 31 on bare oxides and graphite were 18% off, which passes (rev-vdW-DF2 was 29% off, and misses). The 20 prefactors of desorption were 1.5 decades off, mostly too high, which only just passes, but is no better than guessing one value for all. The 16 free-energy barriers to a first reaction on metals were 26% off, mostly too low, which misses (rev-vdW-DF2 was 26% off, mostly too low, and misses). The 14 free-energy barriers to a layer's decomposition on metals were 51% off, mostly too high, which misses, and is no better than guessing one value for all (rev-vdW-DF2 was 50% off, and misses). The worst was four times too high, in a perfect layer that left its fragments no free site, and 3 more layers gave no value. The 10 chances that a precursor reacts at a collision were 4.2 decades off, too high in 8, which misses, and is no better than guessing one value for all (rev-vdW-DF2 was 4.0 decades off, too high in 8, and misses). About half of those references are our estimates from the dose that saturates a face, whereas the calculation is for its best site. The 12 chances that H₂ or CH₄ reacts at a collision with a metal were 1.6 decades off, too high in 12, which passes (rev-vdW-DF2 was 1.0 decades off, too high in 10, and passes). The 43 full layers' densities were 27% off, which misses. On metals the outcome was right for 42 of 43 molecules that react on heating, and 18 of 27 that leave whole, which misses. Another 5 of its slowest cases hadn't ended. No rate was checked for a precursor of Mo, Ru or Hf, on a native oxide, or for any precursor on a layer. These are calculated steps on ideal slabs, and no forecast of whether or where a film grows, even where the methods agree. A rule that we built on such steps called 22 of 50 published cases of selective deposition rightly (44%), where always saying “no selectivity” gets 25."], "members": [{"member": "amorphous Al₂O₃ with 7.2 OH per nm²", "note": "OH* + PhCOOH → C₇H₅O₂* + H₂O. Its top has no imaginary vibration among the atoms that were moved, so it's very flat, or needs more of the face to move. In r²SCAN+rVV10 its products lie 0.38 eV above that top, which can matter more to its rate. One of the face's protons moved to, or well towards, another atom under the bound molecule. The binding includes that, and no barrier to it was searched for.", "r²SCAN+rVV10": -1.18, "rev-vdW-DF2": -1.02, "optB88-vdW": -1.21, "HSE06-D3(BJ)": -1.18, "ωB97M-V": -1.15}, {"member": "amorphous HfO₂ with 6.7 OH per nm²", "note": "OH* + PhCOOH → C₇H₅O₂* + H₂O. In r²SCAN+rVV10 its products lie 0.79 eV above that top, which can matter more to its rate.", "r²SCAN+rVV10": -1.39, "rev-vdW-DF2": -1.15, "optB88-vdW": -1.34, "HSE06-D3(BJ)": -1.41, "ωB97M-V": -1.31}, {"member": "amorphous SiO₂ with 4.1 OH per nm²", "note": "OH* + PhCOOH → C₇H₅O₂* + H₂O. Its top has no imaginary vibration among the atoms that were moved, so it's very flat, or needs more of the face to move.", "r²SCAN+rVV10": -0.32, "rev-vdW-DF2": -0.22, "optB88-vdW": -0.43, "HSE06-D3(BJ)": -0.33, "ωB97M-V": -0.25}, {"member": "amorphous Si₃N₄ with 4.3 NH₂ and 4.3 NH per nm²", "note": "NH₂* + PhCOOH → C₇H₅O₂* + NH₃. Another reaction is quicker, but mostly turns back (PhCOOH → C₇H₅O₂* + H*).", "r²SCAN+rVV10": -0.27, "rev-vdW-DF2": -0.21, "optB88-vdW": -0.41, "HSE06-D3(BJ)": -0.29, "ωB97M-V": -0.31}, {"member": "bare Cu(111)", "note": "PhCOOH → C₇H₅O₂* + H*, by O–H scission.", "r²SCAN+rVV10": -0.26, "rev-vdW-DF2": 0.13, "optB88-vdW": 0.02}, {"member": "bare Ru(0001)", "note": "PhCOOH → C₇H₅O₂* + H*, by O–H scission.", "r²SCAN+rVV10": -2.94, "rev-vdW-DF2": -2.41, "optB88-vdW": -2.07}, {"member": "bare TiN(100)", "note": "PhCOOH → C₇H₅O₂* + H*, by O–H scission, with the H going to the face's N.", "r²SCAN+rVV10": -1.58, "rev-vdW-DF2": -1.25, "optB88-vdW": -1.41}, {"member": "bare W(110)", "note": "PhCOOH → C₇H₅O₂* + H*, by O–H scission.", "r²SCAN+rVV10": -3.97, "rev-vdW-DF2": -3.38, "optB88-vdW": -3.0}, {"member": "methylated amorphous SiO₂ (a model of SiOCH), with 2.8 Si–CH₃ and 1.4 OH per nm²", "note": "OH* + PhCOOH → C₇H₅O₂* + H₂O.", "r²SCAN+rVV10": 0.13, "rev-vdW-DF2": 0.22, "optB88-vdW": 0.03, "HSE06-D3(BJ)": 0.17, "ωB97M-V": 0.1}]}, {"quantity": "the fastest reaction's barrier from the bound molecule, in eV", "methods_and_checks": ["Plane-wave PAW DFT on slabs in the DFT code. Learned potentials proposed the structures, r²SCAN+rVV10 converged them, and any other method is a single point on those. Energies have no zero-point terms. The fastest of the searched reactions is taken for each member, by transition-state theory at 250 °C and 10 Pa, so its sort can change along the series. No rate can exceed the gas's collisions with a site. A star marks what is bound to the surface, and an amorphous face is one small patch, whose sites may not be typical. A product can fall back until its by-product leaves, or until a further step uses it up, which is assumed to take a second. An H atom that splits off an arriving molecule on a metal is assumed not to return. This method's transition states missed our check against measurements: r²SCAN+rVV10 put 18 of 19, mostly of small molecules on silicon and metals, lower against the gas than experiments do, and was off by 0.38 eV on average (76% of their mean size, or 3.7 decades in a rate at 250 °C), and rev-vdW-DF2 by 0.30 eV (59%). A second check judged r²SCAN+rVV10's mean errors by pass marks that we fixed beforehand. Its measurements are mostly of small molecules, and its desorptions mostly of weakly bound ones, near 200 K. The 55 free-energy barriers to desorption from metals were 22% off, mostly too high, which passes, but is no better than guessing one value for all (rev-vdW-DF2 was 30% off, mostly too low, and misses). Without Au and Ag r²SCAN+rVV10's error is 32%, which would miss. The 31 on bare oxides and graphite were 18% off, which passes (rev-vdW-DF2 was 29% off, and misses). The 20 prefactors of desorption were 1.5 decades off, mostly too high, which only just passes, but is no better than guessing one value for all. The 16 free-energy barriers to a first reaction on metals were 26% off, mostly too low, which misses (rev-vdW-DF2 was 26% off, mostly too low, and misses). The 14 free-energy barriers to a layer's decomposition on metals were 51% off, mostly too high, which misses, and is no better than guessing one value for all (rev-vdW-DF2 was 50% off, and misses). The worst was four times too high, in a perfect layer that left its fragments no free site, and 3 more layers gave no value. The 10 chances that a precursor reacts at a collision were 4.2 decades off, too high in 8, which misses, and is no better than guessing one value for all (rev-vdW-DF2 was 4.0 decades off, too high in 8, and misses). About half of those references are our estimates from the dose that saturates a face, whereas the calculation is for its best site. The 12 chances that H₂ or CH₄ reacts at a collision with a metal were 1.6 decades off, too high in 12, which passes (rev-vdW-DF2 was 1.0 decades off, too high in 10, and passes). The 43 full layers' densities were 27% off, which misses. On metals the outcome was right for 42 of 43 molecules that react on heating, and 18 of 27 that leave whole, which misses. Another 5 of its slowest cases hadn't ended. No rate was checked for a precursor of Mo, Ru or Hf, on a native oxide, or for any precursor on a layer. These are calculated steps on ideal slabs, and no forecast of whether or where a film grows, even where the methods agree. A rule that we built on such steps called 22 of 50 published cases of selective deposition rightly (44%), where always saying “no selectivity” gets 25."], "members": [{"member": "amorphous Al₂O₃ with 7.2 OH per nm²", "note": "OH* + PhCOOH → C₇H₅O₂* + H₂O. Its top has no imaginary vibration among the atoms that were moved, so it's very flat, or needs more of the face to move. In r²SCAN+rVV10 its products lie 0.38 eV above that top, which can matter more to its rate. One of the face's protons moved to, or well towards, another atom under the bound molecule. The binding includes that, and no barrier to it was searched for.", "r²SCAN+rVV10": 0.49, "rev-vdW-DF2": 0.45, "optB88-vdW": 0.41, "HSE06-D3(BJ)": 0.44, "ωB97M-V": 0.46}, {"member": "amorphous HfO₂ with 6.7 OH per nm²", "note": "OH* + PhCOOH → C₇H₅O₂* + H₂O. In r²SCAN+rVV10 its products lie 0.79 eV above that top, which can matter more to its rate.", "r²SCAN+rVV10": 0.37, "rev-vdW-DF2": 0.33, "optB88-vdW": 0.4, "HSE06-D3(BJ)": 0.43, "ωB97M-V": 0.49}, {"member": "amorphous SiO₂ with 4.1 OH per nm²", "note": "OH* + PhCOOH → C₇H₅O₂* + H₂O. Its top has no imaginary vibration among the atoms that were moved, so it's very flat, or needs more of the face to move.", "r²SCAN+rVV10": 1.14, "rev-vdW-DF2": 1.13, "optB88-vdW": 1.2, "HSE06-D3(BJ)": 1.2, "ωB97M-V": 1.17}, {"member": "amorphous Si₃N₄ with 4.3 NH₂ and 4.3 NH per nm²", "note": "NH₂* + PhCOOH → C₇H₅O₂* + NH₃. Another reaction is quicker, but mostly turns back (PhCOOH → C₇H₅O₂* + H*).", "r²SCAN+rVV10": 0.9, "rev-vdW-DF2": 0.88, "optB88-vdW": 0.86, "HSE06-D3(BJ)": 0.94, "ωB97M-V": 0.82}, {"member": "bare Cu(111)", "note": "PhCOOH → C₇H₅O₂* + H*, by O–H scission.", "r²SCAN+rVV10": 0.74, "rev-vdW-DF2": 0.8, "optB88-vdW": 0.85}, {"member": "bare Ru(0001)", "note": "PhCOOH → C₇H₅O₂* + H*, by O–H scission.", "r²SCAN+rVV10": 0.51, "rev-vdW-DF2": 0.46, "optB88-vdW": 0.51}, {"member": "bare TiN(100)", "note": "PhCOOH → C₇H₅O₂* + H*, by O–H scission, with the H going to the face's N.", "r²SCAN+rVV10": 0.3, "rev-vdW-DF2": 0.19, "optB88-vdW": 0.25}, {"member": "bare W(110)", "note": "PhCOOH → C₇H₅O₂* + H*, by O–H scission.", "r²SCAN+rVV10": 0.43, "rev-vdW-DF2": 0.38, "optB88-vdW": 0.42}, {"member": "methylated amorphous SiO₂ (a model of SiOCH), with 2.8 Si–CH₃ and 1.4 OH per nm²", "note": "OH* + PhCOOH → C₇H₅O₂* + H₂O.", "r²SCAN+rVV10": 1.03, "rev-vdW-DF2": 1.03, "optB88-vdW": 1.08, "HSE06-D3(BJ)": 1.11, "ωB97M-V": 1.02}]}, {"quantity": "the fastest reaction's effective free-energy barrier G at 250 °C and 10 Pa, in eV, such that its rate for a site is (kT/h) exp(−G/kT)", "methods_and_checks": ["Plane-wave PAW DFT on slabs in the DFT code. Learned potentials proposed the structures, r²SCAN+rVV10 converged them, and any other method is a single point on those. Energies have no zero-point terms. The fastest of the searched reactions is taken for each member, by transition-state theory at 250 °C and 10 Pa, so its sort can change along the series. No rate can exceed the gas's collisions with a site. A star marks what is bound to the surface, and an amorphous face is one small patch, whose sites may not be typical. A product can fall back until its by-product leaves, or until a further step uses it up, which is assumed to take a second. An H atom that splits off an arriving molecule on a metal is assumed not to return. This method's transition states missed our check against measurements: r²SCAN+rVV10 put 18 of 19, mostly of small molecules on silicon and metals, lower against the gas than experiments do, and was off by 0.38 eV on average (76% of their mean size, or 3.7 decades in a rate at 250 °C), and rev-vdW-DF2 by 0.30 eV (59%). A second check judged r²SCAN+rVV10's mean errors by pass marks that we fixed beforehand. Its measurements are mostly of small molecules, and its desorptions mostly of weakly bound ones, near 200 K. The 55 free-energy barriers to desorption from metals were 22% off, mostly too high, which passes, but is no better than guessing one value for all (rev-vdW-DF2 was 30% off, mostly too low, and misses). Without Au and Ag r²SCAN+rVV10's error is 32%, which would miss. The 31 on bare oxides and graphite were 18% off, which passes (rev-vdW-DF2 was 29% off, and misses). The 20 prefactors of desorption were 1.5 decades off, mostly too high, which only just passes, but is no better than guessing one value for all. The 16 free-energy barriers to a first reaction on metals were 26% off, mostly too low, which misses (rev-vdW-DF2 was 26% off, mostly too low, and misses). The 14 free-energy barriers to a layer's decomposition on metals were 51% off, mostly too high, which misses, and is no better than guessing one value for all (rev-vdW-DF2 was 50% off, and misses). The worst was four times too high, in a perfect layer that left its fragments no free site, and 3 more layers gave no value. The 10 chances that a precursor reacts at a collision were 4.2 decades off, too high in 8, which misses, and is no better than guessing one value for all (rev-vdW-DF2 was 4.0 decades off, too high in 8, and misses). About half of those references are our estimates from the dose that saturates a face, whereas the calculation is for its best site. The 12 chances that H₂ or CH₄ reacts at a collision with a metal were 1.6 decades off, too high in 12, which passes (rev-vdW-DF2 was 1.0 decades off, too high in 10, and passes). The 43 full layers' densities were 27% off, which misses. On metals the outcome was right for 42 of 43 molecules that react on heating, and 18 of 27 that leave whole, which misses. Another 5 of its slowest cases hadn't ended. No rate was checked for a precursor of Mo, Ru or Hf, on a native oxide, or for any precursor on a layer. These are calculated steps on ideal slabs, and no forecast of whether or where a film grows, even where the methods agree. A rule that we built on such steps called 22 of 50 published cases of selective deposition rightly (44%), where always saying “no selectivity” gets 25."], "members": [{"member": "amorphous Al₂O₃ with 7.2 OH per nm²", "note": "OH* + PhCOOH → C₇H₅O₂* + H₂O. Its top has no imaginary vibration among the atoms that were moved, so it's very flat, or needs more of the face to move. In r²SCAN+rVV10 its products lie 0.38 eV above that top, which can matter more to its rate. In r²SCAN+rVV10 that rate is 10^4.3 s⁻¹. One of the face's protons moved to, or well towards, another atom under the bound molecule. The binding includes that, and no barrier to it was searched for."}, {"member": "amorphous HfO₂ with 6.7 OH per nm²", "note": "OH* + PhCOOH → C₇H₅O₂* + H₂O. In r²SCAN+rVV10 its products lie 0.79 eV above that top, which can matter more to its rate. In r²SCAN+rVV10 that rate is 10^4.3 s⁻¹."}, {"member": "amorphous SiO₂ with 4.1 OH per nm²", "note": "OH* + PhCOOH → C₇H₅O₂* + H₂O. Its top has no imaginary vibration among the atoms that were moved, so it's very flat, or needs more of the face to move. In r²SCAN+rVV10 that rate is 10^1.1 s⁻¹.", "r²SCAN+rVV10": 1.24, "rev-vdW-DF2": 1.34, "optB88-vdW": 1.15, "HSE06-D3(BJ)": 1.23, "ωB97M-V": 1.3}, {"member": "amorphous Si₃N₄ with 4.3 NH₂ and 4.3 NH per nm²", "note": "NH₂* + PhCOOH → C₇H₅O₂* + NH₃. Another reaction is quicker, but mostly turns back (PhCOOH → C₇H₅O₂* + H*). In r²SCAN+rVV10 that rate is 10^0.4 s⁻¹.", "r²SCAN+rVV10": 1.31, "rev-vdW-DF2": 1.37, "optB88-vdW": 1.17, "HSE06-D3(BJ)": 1.29, "ωB97M-V": 1.27}, {"member": "bare Cu(111)", "note": "PhCOOH → C₇H₅O₂* + H*, by O–H scission. In r²SCAN+rVV10 that rate is 10^3.5 s⁻¹. By r²SCAN+rVV10 at 250 °C its H could return within a second, so its rate holds only if that H is carried off.", "r²SCAN+rVV10": 0.99, "rev-vdW-DF2": 1.38, "optB88-vdW": 1.27}, {"member": "bare Ru(0001)", "note": "PhCOOH → C₇H₅O₂* + H*, by O–H scission. In r²SCAN+rVV10 that rate is 10^4.3 s⁻¹. Even unreacted, the molecule stays bound for over a second."}, {"member": "bare TiN(100)", "note": "PhCOOH → C₇H₅O₂* + H*, by O–H scission, with the H going to the face's N. No value is given, since a reaction is crossed far faster than any lasts, so that the rate would rest on what happens next."}, {"member": "bare W(110)", "note": "PhCOOH → C₇H₅O₂* + H*, by O–H scission. In r²SCAN+rVV10 that rate is 10^4.3 s⁻¹. Even unreacted, the molecule stays bound for over a second."}, {"member": "methylated amorphous SiO₂ (a model of SiOCH), with 2.8 Si–CH₃ and 1.4 OH per nm²", "note": "OH* + PhCOOH → C₇H₅O₂* + H₂O. In r²SCAN+rVV10 that rate is 10^-3.5 s⁻¹.", "r²SCAN+rVV10": 1.72, "rev-vdW-DF2": 1.81, "optB88-vdW": 1.62, "HSE06-D3(BJ)": 1.76, "ωB97M-V": 1.69}]}]}